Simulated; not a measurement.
{"property": "capture of carriers at a defect's level", "host": "α-Al₂O₃", "formula": "Al2O3", "space_group": "R-3c", "defect": "C on a site of Al next to F on a site of O", "symbol": "C_Al–F_O", "level": "(+1/0)", "series": ["Capture at the levels of C_Al–F_O in α-Al₂O₃", "Capture at the (+1/0) level of C_Al in α-Al₂O₃, alone and with a neighbouring defect", "Capture at the (+1/0) level of F_O in α-Al₂O₃, alone and with a neighbouring defect"], "method": "Every value is calculated by DFT, and not measured, in our plane-wave PAW DFT code. Each is under its method's name: the screened hybrid HSE06; DD-r²SCAN, which is r²SCAN with a share of 1/ε∞ = 0.322 of unscreened exact exchange; the middle-range hybrid HISS; or plain r²SCAN, whose gap is too narrow. The cell has 190 sites, on r²SCAN's lattice, with one mean-value k-point and smooth cutoffs centred on 510 eV (HSE06 and HISS) and 570 eV (DD-r²SCAN and r²SCAN). Each charge's start came from a search of many sites, shapes and spins in r²SCAN and HSE06, on an earlier build. HSE06 relaxed those starts. To find two states that a downhill path joins, one charge's structure is then given the other charge and relaxed. Each method relaxed both states at those spins, and followed each along the line through the minima, with closed shells kept unpolarised. Lower electronic states were searched for at both minima's structures, and not at the other points. The points take a looser SCF tolerance than the default, which moved a test's energy by under 0.2 meV. Where the carrier leaves its orbital on the defect, the difference of the two curves is extended as a straight line. Levels have Kumagai and Oba's correction (Phys. Rev. B 89, 195205), and count from that method's own band edges. The ions beyond the cell are added, as a second vibration that a point charge displaces, to the relaxation energies, Huang–Rhys factors, light, barriers and cross-sections. Cross-sections follow Alkauskas, Yan and Van de Walle (Phys. Rev. B 90, 075202), on each method's anharmonic curves. All take HSE06's electron–phonon coupling with the bands within 26 meV of the edge, uncorrected for the cell's charge, and a point charge's Sommerfeld factor at HSE06's harmonic mean mass. That analysis is by our own code. There is no spin–orbit coupling, dispersion term, vibrational entropy or narrowing of the gap by vibrations.", "lab_check": {"result": "This kind missed most of the marks that were set before it was compared with measurements. Only its levels passed. The figures are HSE06's, mostly for Si, Ge and GaN, and no gate oxide or silicon nitride was checked.", "levels": "Passed in HSE06 and DD-r²SCAN, and missed in the other two. 55 of 57 were found, and missed by 0.13 eV on average (10% of the gap), and by up to 0.67. DD-r²SCAN's missed by 0.13, HISS's by 0.18 and r²SCAN's by 0.28. Differences within a host missed by 0.14 eV, which is 90% of their mean size, though those over 0.2 eV had the right sign in 93% of pairs. The only three in oxides (Ga₂O₃ and ZnO) were all about 0.4 eV too shallow (34 to 71% of their depth). HSE06's gaps of GaN and AlN are 8% too narrow, and the other hybrids' 5 to 16% too wide. Oxides' gaps may be further off.", "relaxation_energies": "Missed. 20 were too large by 0.17 eV on average (53% of the measured mean), as an offset and not a factor, and the other hybrids' were larger still. In GaN about 0.07 eV of that comes from how the measured ones are defined. Changes within a host were good to 28%, and those over 0.1 eV had the right sign in 96% of pairs. Ten phonon energies were 37% too low, largely as they leave out the ions beyond the cell.", "light": "Missed. All 16 energies were too low, by 0.45 eV on average (17%; DD-r²SCAN's missed by 12% and HISS's by 11%) and by up to 1.3 in ZnO, though changes over 0.2 eV within a host all had the right sign. Ten widths in GaN were within 11% on average, but their order was unreliable.", "cross_sections": "Missed badly. 30 of 44 got a value. The 16 that release under three times their relaxation energy were off by a median factor of 10, and by up to 10⁵. The other 14 were off by a median factor of about 6,000, and by up to 10¹⁰ or more, nearly all too low, as were all 7 at attractive centres.", "barriers": "Missed. The cross-sections' own had a value for only 11, which missed by 0.02 eV on average, or as much as their size. Of the 16 classical barriers on the curves, 8 were under 0.1 eV, and the rest were 0.12 to 2.3 eV. So a high barrier or a small cross-section here doesn't show that the real capture is slow."}, "known_error": "A random sample, of 69 levels of 25 defects, was repeated in HSE06 in a cell about twice as large, at one k-point. In gaps over 2 eV the levels moved by 0.3% of the gap on average, the relaxation energies by 1.5% of their mean and the barriers by 5% of theirs. In narrower gaps those were 1.3%, 7% and 27%, the last mostly in a few cases. Cross-sections typically moved under twofold, but at worst by over 10⁵ (in Ge). By the later, fuller set of those repeats, about one in nine distances between the minima, and one in seven Huang–Rhys factors, moved by 10% or more. Searching 26 crossings in all coordinates changed their barriers by about 20% of their mean, and lowered 5 by over 0.1 eV. In a small cell, VASP's HSE06 repeated 172 sums of the two relaxation energies to 0.3% of their mean in the wider gaps, and to 0.5% in the narrower. In one more it ended in another electronic state, and was 55% higher. A barrier that rests on an extended curve is rough. Searching 61 defects again, with three times the random moves, found a lower state at 7 of their 183 stable charges (4%).", "definitions": "Q is the mass-weighted distance along the straight line from the higher charge's minimum (x = 0) to the lower's (x = 1). A charge's relaxation energy is its energy at the other's structure above its own minimum. Its phonon energy is from the cell's curvature along Q about that minimum, and its Huang–Rhys factor counts the phonons in its relaxation. A barrier on the curves is the least classical energy at which the two states meet, with the carrier at its band's edge. Tunnelling or a crossing off the line can make a real activation energy far lower, and a repulsive centre's field adds to it. Marcus's is (released − λ)²/4λ, for the mean relaxation energy λ, where the two are within twofold. A capture is inverted if it releases more than the final charge's relaxation energy. Light's energies are vertical ones, between the level and that band's edge. They're given where they lie in the gap and both charges keep the carrier on the defect, and don't show that it glows. A width is at half height, for a Gaussian. It takes one vibration along the line for all those in the cell, and so is narrower than they would give wherever soft and stiff ones both take part. A cross-section is for direct capture by many phonons alone, into one final structure, and is the coefficient over √(3kT/m), with the density-of-states mass. It leaves out capture through excited or hydrogen-like states, other vibrations, Auger capture and light, so a real one can be far larger. The carrier is taken to be in its band, though many oxides trap holes by themselves. A host's atom between the sites, with an empty site beside it, has sometimes just swung aside by about 1 Å, with its bonds whole. A small v is a vacancy.", "notes_with_values_in_HSE06_unless_they_name_another_method": ["Some of these results are doubtful; see the notes after them."], "band_gap_eV": {"HSE06": 8.11, "DD-r²SCAN": 10.15, "HISS": 9.45, "r²SCAN": 7.15}, "level_above_valence_band_eV": {"HSE06": 4.72, "DD-r²SCAN": 5.97, "HISS": 5.5, "r²SCAN": 3.95}, "distance_between_the_minima_u½Å": {"HSE06": 2.57, "DD-r²SCAN": 2.62, "HISS": 2.66, "r²SCAN": 2.55}, "longest_move_of_an_atom_Å": {"HSE06": 0.35, "DD-r²SCAN": 0.36, "HISS": 0.37, "r²SCAN": 0.34}, "part_of_each_relaxation_energy_from_ions_beyond_the_cell_eV": 0.39, "states": [{"charge": 1, "net_spin_μB": 1, "structure_in_HSE06": "One F lies on a 4-fold site of O, with 3 Al at 1.85 to 2.10 Å. A 6-fold site of Al is empty, 1.10 Å from the C and 2.13 Å from the F. Those two atoms are 2.97 Å apart.", "relaxation_energy_eV": {"HSE06": 2.74, "DD-r²SCAN": 2.99, "HISS": 2.99, "r²SCAN": 2.7}, "phonon_energy_meV": {"HSE06": 53, "DD-r²SCAN": 54, "HISS": 53, "r²SCAN": 53}, "Huang_Rhys_factor": {"HSE06": 48.0, "DD-r²SCAN": 52.0, "HISS": 52.0, "r²SCAN": 47.0}}, {"charge": 0, "net_spin_μB": 0, "structure_in_HSE06": "One C lies between the sites, with 3 O at 1.47 to 1.49 Å and 1 Al at 2.10 Å. One F lies on a 4-fold site of O, with 3 Al at 1.84 to 2.10 Å. A 6-fold site of Al is empty, 1.42 Å from the C and 2.12 Å from the F. Those two atoms are 3.24 Å apart.", "relaxation_energy_eV": {"HSE06": 2.62, "DD-r²SCAN": 2.78, "HISS": 2.76, "r²SCAN": 2.61}, "phonon_energy_meV": {"HSE06": 69, "DD-r²SCAN": 70, "HISS": 70, "r²SCAN": 69}, "Huang_Rhys_factor": {"HSE06": 36.0, "DD-r²SCAN": 38.0, "HISS": 38.0, "r²SCAN": 36.0}}], "electron_capture": {"reaction": "C_Al–F_O(+1) + e⁻ → C_Al–F_O(0)", "centre": "attractive", "energy_released_eV": {"HSE06": 3.39, "DD-r²SCAN": 4.18, "HISS": 3.95, "r²SCAN": 3.2}, "barrier_on_the_curves_eV": {"r²SCAN": 0.06}, "Marcus's_barrier_eV": {"HSE06": 0.05, "DD-r²SCAN": 0.15, "HISS": 0.1, "r²SCAN": 0.03}, "emitted_light_eV": {"HSE06": 0.77, "DD-r²SCAN": 1.4, "HISS": 1.19, "r²SCAN": 0.59}, "its_width_at_0_K_eV": {"DD-r²SCAN": 0.81, "HISS": 0.8}, "absorbed_light_that_frees_the_carrier_eV": {"HSE06": 6.13, "DD-r²SCAN": 7.17, "HISS": 6.94, "r²SCAN": 5.9}, "doubts_on_the_cross_section": "With the coupling at C_Al–F_O(+1) instead, HSE06 gives 2.5e-15 cm². A value over 1.1e-13 cm² passes what s-wave scattering allows at 300 K, so it only shows that the capture is very fast.", "direct_multiphonon_cross_section_at_300_K_cm²": {"HSE06": 5.8e-14, "DD-r²SCAN": 8e-16, "HISS": 4e-15, "r²SCAN": 1.3e-13}, "its_range_among_the_hybrids_in_decades": 1.9, "in_HSE06": {"coupling_eV_per_u½Å": 0.086, "coupling_taken_at": "C_Al–F_O(0)", "Sommerfeld_factor_at_300_K": 10.0, "coefficient_at_300_K_cm³_per_s": 1.1e-06, "cross_section_cm²": {"150 K": 9e-14, "450 K": 5.2e-14}, "its_activation_energy_near_300_K_eV": -0.01}}, "hole_capture": {"reaction": "C_Al–F_O(0) + h⁺ → C_Al–F_O(+1)", "centre": "neutral", "energy_released_eV": {"HSE06": 4.72, "DD-r²SCAN": 5.97, "HISS": 5.5, "r²SCAN": 3.95}, "Marcus's_barrier_eV": {"HSE06": 0.39, "DD-r²SCAN": 0.82, "HISS": 0.6, "r²SCAN": 0.16}, "emitted_light_eV": {"HSE06": 1.98, "DD-r²SCAN": 2.98, "HISS": 2.51, "r²SCAN": 1.25}, "its_width_at_0_K_eV": {"HSE06": 0.93, "DD-r²SCAN": 0.98, "HISS": 0.98, "r²SCAN": 0.89}, "absorbed_light_that_frees_the_carrier_eV": {"HSE06": 7.34, "DD-r²SCAN": 8.75, "HISS": 8.25, "r²SCAN": 6.56}, "direct_multiphonon_cross_section_at_300_K_cm²": {"HSE06": 1.9e-20, "DD-r²SCAN": 2.5e-24, "HISS": 4.1e-22, "r²SCAN": 3.5e-18}, "its_range_among_the_hybrids_in_decades": 3.9, "in_HSE06": {"coupling_eV_per_u½Å": 0.005, "coupling_taken_at": "C_Al–F_O(+1)", "Sommerfeld_factor_at_300_K": 1.0, "coefficient_at_300_K_cm³_per_s": 1.5e-13, "cross_section_cm²": {"150 K": 1.6e-20, "450 K": 3.8e-20}, "its_activation_energy_near_300_K_eV": 0.03}}, "agreement_between_methods": {"the_level_lies": {"in the gap's upper half": "HSE06, DD-r²SCAN, HISS and r²SCAN"}, "the_lower_barrier_on_the_curves_is": {"the electron's": "HSE06, DD-r²SCAN, HISS and r²SCAN"}, "the_electron's_capture_is": {"inverted": "HSE06, DD-r²SCAN, HISS and r²SCAN"}, "the_hole's_capture_is": {"inverted": "HSE06, DD-r²SCAN, HISS and r²SCAN"}, "range_of_λ_among_the_hybrids_as_percent_of_its_mean": 7}, "atoms_in_HSE06": {"orbital_that_takes_the_carrier": "By Löwdin's projections at x = 0.5 and one k-point, which can make like atoms differ, it has 57% on C1 (mostly p), 6% on O2 (mostly p), 6% on O1 (mostly p), 6% on O3 (mostly p) and 5% on Al4 (mostly p), and 1% on the half of the atoms that is furthest from the defect.", "bonds_and_near_distances_that_change_most_Å_from_+1_to_0": ["Al4–C1 2.766 → 2.100", "Al4–O10 1.961 → 2.206", "Al4–O9 1.956 → 2.196", "O8–Al4 1.960 → 2.201", "O3–C1 1.391 → 1.494", "O2–C1 1.384 → 1.478"], "columns": "atom | place at x = 0, in Å from the defect's middle | move to x = 1, in Å | moments at x = 0 and 1, in μB | Bader charges likewise", "nearest_atoms": ["C1 | 0.27 -0.46 1.20 | -0.01 0.00 0.32 | 0.54 0.00 | 1.63 0.84", "F1 | -0.53 0.93 -1.30 | 0.00 -0.01 0.00 | 0.00 0.00 | -0.93 -0.93", "O1 | -1.09 -0.50 0.97 | -0.03 -0.02 0.07 | 0.09 0.00 | -1.43 -1.43", "O2 | 0.99 -1.62 0.99 | 0.03 -0.02 0.07 | 0.09 0.00 | -1.43 -1.43", "O3 | 0.91 0.76 0.97 | 0.00 0.04 0.07 | 0.09 0.00 | -1.43 -1.43", "Al1 | 0.26 2.30 -0.35 | 0.00 -0.04 0.03 | 0.01 0.00 | 2.60 2.60", "Al2 | -2.20 0.91 -2.16 | 0.00 0.00 0.00 | 0.00 0.00 | 2.59 2.59", "O4 | 1.77 -0.46 -1.36 | -0.01 0.01 0.00 | 0.00 0.00 | -1.70 -1.70", "Al3 | 0.33 -0.57 -2.50 | 0.00 0.00 0.00 | 0.00 0.00 | 2.60 2.59", "O5 | -0.50 -1.78 -1.38 | 0.01 0.00 0.00 | 0.00 0.00 | -1.70 -1.70", "O6 | 1.95 -0.37 3.15 | 0.12 0.00 0.04 | 0.02 0.00 | -1.72 -1.73", "O7 | -0.66 0.95 3.15 | -0.06 0.11 0.04 | 0.02 0.00 | -1.72 -1.73", "Al4 | 0.27 -0.47 3.97 | 0.00 0.00 -0.35 | 0.03 0.00 | 2.59 2.57", "O8 | 1.00 0.79 5.28 | 0.00 0.02 -0.02 | 0.00 0.00 | -1.72 -1.72", "O9 | 0.99 -1.73 5.27 | 0.02 -0.01 -0.02 | 0.00 0.00 | -1.72 -1.72", "O10 | -1.19 -0.47 5.28 | -0.02 -0.01 -0.02 | 0.00 0.00 | -1.72 -1.72"]}, "curves_in_HSE06": {"columns": "x | Q in u½Å | the cell's energy in eV above its own minimum, of C_Al–F_O(+1) | of C_Al–F_O(0). Brackets mark a point that the curve leaves out, as one charge's electrons are changing their state there or before it, and a dash one that wasn't obtained.", "points": ["-1.15 | -2.95 | 2.614 | –", "-0.83 | -2.14 | 1.391 | (5.246)", "-0.53 | -1.37 | 0.588 | 4.124", "-0.25 | -0.64 | 0.133 | 3.096", "0.00 | 0.00 | 0.000 | 2.224", "0.25 | 0.64 | 0.139 | 1.408", "0.50 | 1.28 | 0.566 | 0.705", "0.75 | 1.92 | 1.294 | 0.200", "1.00 | 2.57 | 2.348 | 0.000", "1.22 | 3.12 | 3.564 | 0.195", "1.37 | 3.52 | 4.635 | 0.636", "1.53 | 3.92 | (5.898) | 1.445", "1.68 | 4.30 | – | 2.657"]}, "host_crystal": {"primitive_cell_Å": ["-4.7596 0.0000 0.0000", "2.3798 -4.1219 0.0000", "-2.3798 1.3740 4.3321"], "supercell_matrix": [[-2, -3, -1], [0, 2, -1], [3, 0, -1]], "nearest_image_Å": 12.7, "means_over_directions_in_r²SCAN": {"optical_permittivity": 3.1, "static_permittivity": 10.1, "mean_longitudinal_optical_phonon_meV": 108}, "masses_of_one_band_and_valley_in_HSE06": {"electron": {"density_of_states": 0.38, "harmonic_mean": 0.38}, "hole": {"density_of_states": 2.1, "harmonic_mean": 0.9}}}, "notes_on_the_results": {"notes_with_values_in_HSE06_unless_they_name_another_method": ["In C_Al–F_O(+1), C has left its site.", "In C_Al–F_O(0), C has left its site."]}, "run_times": ["HSE06 relaxation and search for lower electronic states in our DFT code, 3 runs (190 atoms): 19 to 31 s each on one H100.", "HSE06 in our DFT code: both charges' relaxations, the points of both curves, and the searches for lower electronic states (190 atoms): 141 s on one H100.", "HSE06 relaxation of the perfect supercell, and band edges in the primitive cell, in our DFT code (190 atoms): 22 s on one H200.", "HSE06 electron–phonon couplings with the band edges in our DFT code (190 atoms): 101 s on one H100.", "DD-r²SCAN in our DFT code: both charges' relaxations, the points of both curves, and the searches for lower electronic states (190 atoms): 218 s on one H100.", "DD-r²SCAN relaxation of the perfect supercell, and band edges in the primitive cell, in our DFT code (190 atoms): 15 s on one H100.", "HISS in our DFT code: both charges' relaxations, the points of both curves, and the searches for lower electronic states (190 atoms): 198 s on one H100.", "HISS relaxation of the perfect supercell, and band edges in the primitive cell, in our DFT code (190 atoms): 28 s on one H200.", "r²SCAN in our DFT code: both charges' relaxations, the points of both curves, and the searches for lower electronic states (190 atoms): 867 s on 32 vCPUs (Intel Xeon Platinum 8488C).", "r²SCAN relaxation of the perfect supercell, and band edges in the primitive cell, in our DFT code (190 atoms): 20 s on 32 vCPUs (Intel Xeon)."]}